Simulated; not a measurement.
{"material": "amorphous P₀.₉La₀.₁O₂.₄ on GaN", "family": "amorphous insulators on GaN and silicon carbide", "design": {"channel": "GaN", "host": "P", "guest": "La", "share": 0.1, "nitrogen": 0}, "what": "one cell of amorphous P₀.₉La₀.₁O₂.₄", "formula": "La3O77P29", "method": "Quenched from the melt with the learned potential PET-MAD, which also gave the vibrations, and relaxed with its cell in r²SCAN (our DFT code). The gap with vibrations is from one snapshot, so its difference from the gap at rest is noisy. A gap is at Γ. It passes over one filled level for every 20 anions, and up to as many empty ones that are spread over fewer than ten atoms. The optical permittivity is from r²SCAN in VASP.", "check_against_measurements": {"summary": "Barriers for holes were compared with 18 photoemission values from three groups, mostly of simple oxides on GaN. A change of insulator within one group's values was 0.63 eV off, against 1.03 eV for predicting no change, but among the metal oxides alone it was hardly better than predicting no change. Barriers for electrons failed the same check (1.6 eV off, no better than no change), and oxynitrides, the interface's own dipole and the other properties are unchecked.", "properties": {"barrier for holes": {"bar": "missed, with an error in a change of 0.63 eV, where 0.5 was allowed and predicting no change gives 1.03", "least_change_taken_as_resolved": "0.65 eV"}}, "failed": {"barrier for electrons": "an error in a change of 1.63 eV, against a bar of 0.50 and 1.60 for predicting no change"}}, "known_limit": "Against 12 measured cases on GaN and SiC, ten of this method's conduction edges were within about 0.8 eV, as often high as low. MgO's was about 3 eV too low, and that of an oxide of Al and Ti 1.5 eV too high. So a change in the barrier for electrons between insulators was no better than predicting none.", "caveats": ["By our own rule, a cell is partly crystallised if its cations' strongest Bragg peak is over half a perfect crystal's. Glassy ones have 0.15 to 0.4 of it, and some lie between.", "The hybrid's gaps of these glasses can miss those of real films by about 2 eV either way. Silica's is 9.9 eV against a measured 8.9 (Afanas'ev and Stesmans, 2000), and MgO's barriers on GaN are 2.3 eV for holes and 0.1 for electrons, against a measured 1.2 and 2.8 (Supardan and colleagues, 2019)."], "quench_ps": 13.8, "partly_crystallised": false, "density_g_cm3": 2.169, "optical_permittivity_zz": 2.042, "gap_ev": {"r2scan": 4.531, "hse06": 5.686, "dielectric_dependent_pbe0": 9.1, "dielectric_dependent_pbe0_with_vibrations": 8.45}, "cations": {"La": {"anions_around": 7.667, "median_bond_angstrom": 2.513}, "P": {"anions_around": 4.034, "median_bond_angstrom": 1.564}}, "largest_force_left_ev_angstrom": 0.051, "structure_from_learned_potential": {"lattice_angstrom": [[12.585, 0.0, 0.0], [0.0, 12.585, 0.0], [0.0, 0.0, 12.585]], "sites_fractional": [["O", 0.5089, 0.6968, 0.5649], ["O", 0.6317, 0.5373, 0.5812], ["O", 0.0806, 0.8105, 0.2027], ["P", 0.9159, 0.4382, 0.1778], ["P", 0.585, 0.4032, 0.9635], ["O", 0.0298, 0.7416, 0.0213], ["O", 0.4051, 0.4894, 0.2823], ["P", 0.4114, 0.5493, 0.0085], ["P", 0.8927, 0.6664, 0.2406], ["O", 0.7243, 0.3995, 0.666], ["P", 0.5982, 0.3042, 0.3816], ["O", 0.6491, 0.4098, 0.0792], ["O", 0.8061, 0.3241, 0.8261], ["P", 0.5578, 0.6106, 0.509], ["P", 0.5496, 0.9951, 0.0981], ["P", 0.8464, 0.0605, 0.3546], ["O", 0.5026, 0.6087, 0.0716], ["O", 0.3811, 0.0815, 0.42], ["P", 0.9971, 0.8155, 0.1029], ["O", 0.5385, 0.9082, 0.0082], ["O", 0.6824, 0.1244, 0.9403], ["O", 0.9634, 0.9277, 0.0918], ["O", 0.7387, 0.999, 0.3406], ["P", 0.7398, 0.7055, 0.4126], ["O", 0.9486, 0.3409, 0.693], ["O", 0.2213, 0.2092, 0.397], ["La", 0.8241, 0.0462, 0.0487], ["O", 0.6269, 0.1934, 0.3761], ["O", 0.7207, 0.2324, 0.1524], ["O", 0.365, 0.5984, 0.9164], ["O", 0.551, 0.9355, 0.3546], ["O", 0.8856, 0.0878, 0.2485], ["O", 0.62, 0.3829, 0.8388], ["O", 0.5495, 0.7924, 0.2098], ["P", 0.6994, 0.3435, 0.1734], ["O", 0.9104, 0.5652, 0.1733], ["O", 0.1848, 0.0094, 0.4001], ["O", 0.1079, 0.3073, 0.0468], ["O", 0.2228, 0.4206, 0.2338], ["P", 0.5678, 0.156, 0.9433], ["O", 0.464, 0.4333, 0.9845], ["O", 0.6239, 0.5296, 0.941], ["O", 0.3194, 0.6524, 0.4423], ["O", 0.8089, 0.4755, 0.496], ["P", 0.0405, 0.1091, 0.7342], ["O", 0.4793, 0.1625, 0.5839], ["O", 0.7959, 0.4151, 0.2076], ["O", 0.9294, 0.1456, 0.7895], ["O", 0.036, 0.1736, 0.6264], ["P", 0.2506, 0.0984, 0.4339], ["O", 0.1599, 0.7568, 0.3733], ["O", 0.5043, 0.1332, 0.847], ["La", 0.5878, 0.0324, 0.6939], ["O", 0.8016, 0.7024, 0.5089], ["O", 0.4768, 0.3352, 0.3869], ["P", 0.2208, 0.6435, 0.3831], ["O", 0.8806, 0.0877, 0.4607], ["O", 0.4624, 0.9724, 0.1809], ["O", 0.5605, 0.2777, 0.9822], ["O", 0.6321, 0.6389, 0.41], ["O", 0.7906, 0.6513, 0.307], ["O", 0.1393, 0.5599, 0.4046], ["P", 0.8764, 0.0277, 0.7711], ["O", 0.435, 0.9743, 0.5939], ["O", 0.7042, 0.6339, 0.0976], ["O", 0.9881, 0.3986, 0.2589], ["O", 0.1302, 0.3512, 0.6003], ["O", 0.987, 0.6794, 0.3169], ["P", 0.7126, 0.4456, 0.5503], ["P", 0.6584, 0.9272, 0.4079], ["P", 0.9166, 0.3903, 0.8024], ["P", 0.4118, 0.4432, 0.3995], ["O", 0.6584, 0.0078, 0.1401], ["O", 0.8984, 0.5036, 0.8046], ["P", 0.0252, 0.2971, 0.6007], ["O", 0.5997, 0.7261, 0.9439], ["O", 0.6629, 0.9469, 0.5222], ["P", 0.9998, 0.301, 0.0082], ["O", 0.6277, 0.3709, 0.2753], ["P", 0.2947, 0.5105, 0.2184], ["O", 0.5097, 0.1024, 0.0446], ["O", 0.643, 0.3629, 0.4839], ["O", 0.2554, 0.6214, 0.2529], ["P", 0.0542, 0.7953, 0.3232], ["O", 0.4913, 0.5186, 0.455], ["O", 0.8699, 0.9768, 0.8771], ["P", 0.6193, 0.6298, 0.0202], ["O", 0.9251, 0.2102, 0.0217], ["O", 0.7078, 0.8162, 0.3686], ["O", 0.1382, 0.1143, 0.7938], ["O", 0.9857, 0.9963, 0.7071], ["O", 0.3311, 0.5205, 0.1003], ["O", 0.7348, 0.8677, 0.9947], ["O", 0.6137, 0.887, 0.8272], ["P", 0.7002, 0.3223, 0.7624], ["O", 0.9694, 0.3056, 0.4962], ["O", 0.9936, 0.341, 0.8854], ["O", 0.3129, 0.4206, 0.4535], ["P", 0.4011, 0.0794, 0.5472], ["P", 0.476, 0.8666, 0.2624], ["La", 0.1286, 0.3682, 0.4014], ["O", 0.8866, 0.7618, 0.1679], ["O", 0.9295, 0.4068, 0.0613], ["O", 0.2767, 0.1049, 0.5639], ["O", 0.9867, 0.8735, 0.3746], ["O", 0.6633, 0.2204, 0.7234], ["O", 0.7818, 0.0284, 0.7012], ["O", 0.3733, 0.8454, 0.3099], ["P", 0.6332, 0.8526, 0.9385]]}, "structure_after_r2scan": {"lattice_angstrom": [[13.113, 0.143, 0.006], [0.143, 12.508, -0.425], [0.006, -0.425, 11.907]], "sites_fractional": [["O", 0.519, 0.6958, 0.5529], ["O", 0.633, 0.531, 0.5779], ["O", 0.0715, 0.8362, 0.243], ["P", 0.9247, 0.4443, 0.1739], ["P", 0.5943, 0.4109, 0.9675], ["O", 0.0431, 0.7753, 0.039], ["O", 0.408, 0.4772, 0.2627], ["P", 0.4145, 0.5493, 0.9937], ["P", 0.9039, 0.6705, 0.2434], ["O", 0.7308, 0.4004, 0.666], ["P", 0.6051, 0.2996, 0.3688], ["O", 0.6643, 0.4272, 0.0815], ["O", 0.8205, 0.3424, 0.8325], ["P", 0.5669, 0.6025, 0.4977], ["P", 0.5408, 0.0133, 0.0987], ["P", 0.7487, 0.1072, 0.3768], ["O", 0.4897, 0.6212, 0.0682], ["O", 0.3758, 0.0602, 0.4313], ["P", 0.9991, 0.8409, 0.1322], ["O", 0.5363, 0.9241, 0.9994], ["O", 0.6688, 0.1115, 0.9341], ["O", 0.9533, 0.95, 0.133], ["O", 0.6984, 0.9934, 0.3533], ["P", 0.7337, 0.7028, 0.4091], ["O", 0.9425, 0.3211, 0.6749], ["O", 0.2414, 0.2046, 0.388], ["La", 0.8124, 0.051, 0.0639], ["O", 0.6335, 0.1854, 0.341], ["O", 0.7418, 0.2461, 0.1286], ["O", 0.3758, 0.5853, 0.8898], ["O", 0.5248, 0.9162, 0.3617], ["O", 0.8178, 0.1191, 0.2817], ["O", 0.6361, 0.3786, 0.8427], ["O", 0.5322, 0.8032, 0.1807], ["P", 0.7192, 0.3558, 0.1676], ["O", 0.9172, 0.5707, 0.1588], ["O", 0.1816, 0.0368, 0.4772], ["O", 0.1016, 0.2836, 0.0533], ["O", 0.2315, 0.4114, 0.2146], ["P", 0.5656, 0.1666, 0.9423], ["O", 0.4754, 0.4345, 0.9835], ["O", 0.6198, 0.5383, 0.9427], ["O", 0.3246, 0.6456, 0.4518], ["O", 0.7985, 0.4588, 0.4768], ["P", 0.0292, 0.094, 0.7173], ["O", 0.5163, 0.1614, 0.5492], ["O", 0.8096, 0.4264, 0.2114], ["O", 0.9216, 0.1308, 0.778], ["O", 0.0154, 0.1459, 0.5998], ["P", 0.2622, 0.113, 0.4628], ["O", 0.166, 0.746, 0.388], ["O", 0.5063, 0.1606, 0.8367], ["La", 0.6091, 0.0355, 0.6978], ["O", 0.7799, 0.7136, 0.5187], ["O", 0.4887, 0.3238, 0.3599], ["P", 0.2281, 0.6343, 0.3929], ["O", 0.7618, 0.1397, 0.4955], ["O", 0.4554, 0.9904, 0.1827], ["O", 0.5767, 0.2864, 0.9959], ["O", 0.6426, 0.6188, 0.3953], ["O", 0.8057, 0.6506, 0.3094], ["O", 0.1529, 0.5498, 0.414], ["P", 0.8818, 0.0075, 0.7722], ["O", 0.4394, 0.0055, 0.6287], ["O", 0.6815, 0.6497, 0.117], ["O", 0.9967, 0.4166, 0.2604], ["O", 0.1234, 0.3163, 0.5933], ["O", 0.9977, 0.6742, 0.3205], ["P", 0.7121, 0.4366, 0.5455], ["P", 0.6321, 0.9097, 0.4091], ["P", 0.9349, 0.3806, 0.7947], ["P", 0.4209, 0.434, 0.3835], ["O", 0.6425, 0.0304, 0.1484], ["O", 0.9408, 0.4958, 0.8016], ["P", 0.0204, 0.2693, 0.578], ["O", 0.5942, 0.7336, 0.9452], ["O", 0.6379, 0.9152, 0.5318], ["P", 0.0012, 0.2813, 0.0026], ["O", 0.6494, 0.3733, 0.2785], ["P", 0.2978, 0.5025, 0.2041], ["O", 0.5013, 0.1187, 0.0431], ["O", 0.6396, 0.3452, 0.4869], ["O", 0.2583, 0.6125, 0.254], ["P", 0.0577, 0.7896, 0.3604], ["O", 0.5021, 0.5086, 0.4385], ["O", 0.8816, 0.972, 0.8885], ["P", 0.606, 0.6432, 0.0283], ["O", 0.9257, 0.196, 0.0122], ["O", 0.6881, 0.8029, 0.3537], ["O", 0.1236, 0.1166, 0.7756], ["O", 0.9876, 0.9743, 0.7021], ["O", 0.3292, 0.5221, 0.0814], ["O", 0.7255, 0.8755, 1.0], ["O", 0.6188, 0.8799, 0.8163], ["P", 0.7214, 0.3225, 0.7646], ["O", 0.9775, 0.2856, 0.4645], ["O", 0.0044, 0.3169, 0.8741], ["O", 0.3294, 0.411, 0.4442], ["P", 0.4216, 0.0961, 0.5544], ["P", 0.4584, 0.873, 0.2454], ["La", 0.1403, 0.3573, 0.3912], ["O", 0.8947, 0.7715, 0.1819], ["O", 0.9339, 0.3961, 0.0535], ["O", 0.3163, 0.162, 0.5812], ["O", 0.9982, 0.8497, 0.4457], ["O", 0.6986, 0.2142, 0.7234], ["O", 0.7902, 0.9921, 0.7013], ["O", 0.3555, 0.8503, 0.2794], ["P", 0.6303, 0.8572, 0.936]]}, "run_times": ["r²SCAN and HSE06 on the channel's crystal in our DFT code (4 atoms): 11 s on 16 vCPUs (Intel Xeon).", "melt, quench and vibrations of the glass with PET-MAD, 6 runs (109 atoms): 1,582 to 3,627 s each on 4 vCPUs (AMD EPYC).", "r²SCAN relaxation of the glass in our DFT code, 6 runs (109 atoms): 420 to 854 s each on 16 vCPUs (AMD EPYC, Intel Xeon).", "levels of the glass in our DFT code, once with HSE06 and twice with dielectric-dependent PBE0, 6 runs (109 atoms): 390 to 1,161 s each on 16 vCPUs (Intel Xeon).", "melt and quench of the insulator on the channel with PET-MAD, 10 runs (286 atoms): 1,241 to 1,899 s each on 16 vCPUs (AMD EPYC).", "r²SCAN relaxation of the stack in our DFT code, 10 runs (376 atoms): 629 to 1,102 s each on 16 vCPUs (Intel Xeon)."]}